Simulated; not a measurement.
{"formula": "ZnInGa4", "space_group": "C2/m", "property": "plasma frequency and Fermi velocity", "method": {"name": "r²SCAN", "program": "The DFT code and BoltzTraP2 26.3.1", "known_error": "In our tests on 28 metals, its plasma frequencies missed the measured ones by 13% in the median and were mostly too high, most of all in the magnets Fe and FeSn, at 1.7 and 2.6 times the measured."}, "notes": ["BoltzTraP2 interpolated the bands from 16858 irreducible k-points. The sums over the Fermi surface are at 300 K, without spin–orbit coupling. The plasma frequency is Drude's, unscreened. All electrons are taken to have one mean free path λ, which isn't calculated. Correlations that make electrons heavier are left out."], "caution": "The crystal's structure or ground state is in some doubt; see the notes after the results.", "structure": {"cell": {"a": 16.115, "b": 5.927, "c": 6.269, "beta": 129.1}, "sites": [["Zn", "4i", 0.0606, 0, 0.76], ["In", "4i", 0.3378, 0, 1.015], ["Ga", "4g", 0, 0.279, 0], ["Ga", "4i", 0.1909, 0, 0.2886], ["Ga", "8j", 0.1385, 0.2469, 0.554]], "relaxed_in": "r²SCAN", "starting_structure": "a calculated one from the Alexandria database"}, "values": {"plasma_frequency_eV": 6.81, "rms_fermi_velocity_1e5_m_per_s": 9.9, "resistivity_times_mean_free_path_1e-16_ohm_m2": 11.2, "lowest_plasma_frequency_eV": 6.02, "highest_plasma_frequency_eV": 7.94, "resistivity_times_mean_free_path_along_best_axis_1e-16_ohm_m2": 8.68, "resistivity_times_mean_free_path_along_worst_axis_1e-16_ohm_m2": 13.9}, "ground_state": {"method": "r²SCAN", "program": "dft", "energy_above_hull_meV_per_atom": 95, "magnetic_order": "none"}, "notes_on_the_results": {"notes": ["The plasma frequency is 7.94 eV along b, 6.29 at 2° from c and 6.02 at 2° from the normal to the bc plane, with a root mean square of 6.81. On their own k-mesh, these sums have 0.35 states per eV and atom at the Fermi level.", "The resistivity times λ is 8.68 × 10⁻¹⁶ Ω m² along b, 12.3 at 2° from c and 13.9 at 2° from the normal to the bc plane, with a harmonic mean of 11.2.", "The remaining notes are on the crystal's structure and ground state.", "The crystal's relaxation moved far from the starting structure."]}, "run_times": {"this_property": ["r²SCAN single point with band energies, 20 runs (12 atoms, 192 k-points): from 12 s (bands at 102 k-points) to 2.5 min (bands at 2,107 k-points) on 16 vCPUs, summing to 18 min.", "BoltzTraP2, band interpolation and Boltzmann transport, 4 runs (12 atoms, 8 bands): from 12 s (102 irreducible k-points) to 34 s (2,074 irreducible k-points) on 4 vCPUs (Intel Xeon), summing to 80 s.", "BoltzTraP2, band interpolation and Boltzmann transport, 2 runs (12 atoms, 8 bands): 90 s (5,905 irreducible k-points) and 14 min (16,858 irreducible k-points) on 32 vCPUs (Intel Xeon).", "Together these used 13 vCPU-hours."]}}